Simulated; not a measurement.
{"material": "amorphous Si₀.₇Ta₀.₃O₁.₃₁N₀.₅₆ on GaN", "family": "amorphous insulators on GaN and silicon carbide", "design": {"channel": "GaN", "host": "Si", "guest": "Ta", "share": 0.3, "nitrogen": 0.3}, "what": "one periodic stack of amorphous Si₀.₇Ta₀.₃O₁.₃₁N₀.₅₆ and GaN(0001), with two interfaces", "formula": "Ga120Ta13H18N147O61Si30", "method": "Quenched from the melt with the learned potential PET-MAD, and partly relaxed in r²SCAN with the channel's inner planes held. The barriers use this stack's line-up, HSE06 edges for the channel, and dielectric-dependent PBE0 edges for the vibrating glass. The channel is two mirrored halves, whose backs are capped with hydrogen and face each other across a gap.", "check_against_measurements": {"summary": "Barriers for holes were compared with 18 photoemission values from three groups, mostly of simple oxides on GaN. A change of insulator within one group's values was 0.63 eV off, against 1.03 eV for predicting no change, but among the metal oxides alone it was hardly better than predicting no change. Barriers for electrons failed the same check (1.6 eV off, no better than no change), and oxynitrides, the interface's own dipole and the other properties are unchecked.", "properties": {"barrier for holes": {"bar": "missed, with an error in a change of 0.63 eV, where 0.5 was allowed and predicting no change gives 1.03", "least_change_taken_as_resolved": "0.65 eV"}}, "failed": {"barrier for electrons": "an error in a change of 1.63 eV, against a bar of 0.50 and 1.60 for predicting no change"}}, "known_limit": "Against 12 measured cases on GaN and SiC, ten of this method's conduction edges were within about 0.8 eV, as often high as low. MgO's was about 3 eV too low, and that of an oxide of Al and Ti 1.5 eV too high. So a change in the barrier for electrons between insulators was no better than predicting none.", "caveats": ["By our own rule, a cell is partly crystallised if its cations' strongest Bragg peak is over half a perfect crystal's. Glassy ones have 0.15 to 0.4 of it, and some lie between.", "The hybrid's gaps of these glasses can miss those of real films by about 2 eV either way. Silica's is 9.9 eV against a measured 8.9 (Afanas'ev and Stesmans, 2000), and MgO's barriers on GaN are 2.3 eV for holes and 0.1 for electrons, against a measured 1.2 and 2.8 (Supardan and colleagues, 2019)."], "against_photoemission": "This very pair wasn't compared. In the check's SiO₂ on GaN, the barrier for holes is within 0.1 eV of the median of 2 series of measurements (whose values span 1.2 eV). Nitrogen moves the valence edge, and this design may miss by another amount.", "quench_ps": 13.8, "partly_crystallised": false, "strongest_bragg_peak_of_the_cations": 0.22, "barriers_ev": {"electrons": 2.099, "holes": 0.307}, "r2scan_gap_at_one_k_point_ev": 0.123, "largest_force_left_ev_angstrom": 0.035, "structure_from_learned_potential": {"lattice_angstrom": [[9.567, 5.524, 0.0], [-9.567, 5.524, 0.0], [0.0, 0.0, 48.791]], "sites_fractional": [["Ga", 0.0033, 0.5037, 0.5766], ["Ga", 0.1723, 0.8348, 0.575], ["Ga", 0.0048, 0.9983, 0.5745], ["Ga", 0.1665, 0.3341, 0.5732], ["Ga", 0.3363, 0.6757, 0.5748], ["Ga", 0.339, 0.1674, 0.5717], ["Ga", 0.4957, 0.4986, 0.5745], ["Ga", 0.6658, 0.8255, 0.5759], ["Ga", 0.5073, 0.0049, 0.5738], ["Ga", 0.6731, 0.3375, 0.5767], ["Ga", 0.8354, 0.6598, 0.5754], ["Ga", 0.8317, 0.1671, 0.5727], ["N", 0.1668, 0.6683, 0.5616], ["N", 0.3383, 0.0021, 0.5603], ["N", 0.1688, 0.167, 0.5612], ["N", 0.3303, 0.5039, 0.5616], ["N", 0.5083, 0.8371, 0.5611], ["N", 0.5046, 0.3356, 0.5621], ["N", 0.668, 0.6607, 0.5618], ["N", 0.8358, 0.9978, 0.5639], ["N", 0.6703, 0.1715, 0.5608], ["N", 0.8375, 0.4964, 0.561], ["N", 0.0016, 0.8319, 0.5626], ["N", 0.0006, 0.3331, 0.5622], ["Ga", 0.1663, 0.6666, 0.5219], ["Ga", 0.3339, 0.9996, 0.521], ["Ga", 0.1666, 0.1665, 0.5211], ["Ga", 0.3332, 0.5013, 0.5216], ["Ga", 0.5012, 0.8338, 0.5217], ["Ga", 0.502, 0.3343, 0.5218], ["Ga", 0.6674, 0.6659, 0.522], ["Ga", 0.833, 0.9988, 0.5222], ["Ga", 0.6664, 0.1677, 0.5214], ["Ga", 0.8339, 0.499, 0.5219], ["Ga", 0.0001, 0.8323, 0.5221], ["Ga", 0.0001, 0.3344, 0.5218], ["N", 0.0, 0.5, 0.5087], ["N", 0.1667, 0.8333, 0.5087], ["N", 0.0, 0.0, 0.5087], ["N", 0.1667, 0.3333, 0.5087], ["N", 0.3333, 0.6667, 0.5087], ["N", 0.3333, 0.1667, 0.5087], ["N", 0.5, 0.5, 0.5087], ["N", 0.6667, 0.8333, 0.5087], ["N", 0.5, 0.0, 0.5087], ["N", 0.6667, 0.3333, 0.5087], ["N", 0.8333, 0.6667, 0.5087], ["N", 0.8333, 0.1667, 0.5087], ["Ga", 0.0, 0.5, 0.4686], ["Ga", 0.1667, 0.8333, 0.4686], ["Ga", 0.0, 0.0, 0.4686], ["Ga", 0.1667, 0.3333, 0.4686], ["Ga", 0.3333, 0.6667, 0.4686], ["Ga", 0.3333, 0.1667, 0.4686], ["Ga", 0.5, 0.5, 0.4686], ["Ga", 0.6667, 0.8333, 0.4686], ["Ga", 0.5, 0.0, 0.4686], ["Ga", 0.6667, 0.3333, 0.4686], ["Ga", 0.8333, 0.6667, 0.4686], ["Ga", 0.8333, 0.1667, 0.4686], ["N", 0.1667, 0.6667, 0.4555], ["N", 0.3333, 1.0, 0.4555], ["N", 0.1667, 0.1667, 0.4555], ["N", 0.3333, 0.5, 0.4555], ["N", 0.5, 0.8333, 0.4555], ["N", 0.5, 0.3333, 0.4555], ["N", 0.6667, 0.6667, 0.4555], ["N", 0.8333, 1.0, 0.4555], ["N", 0.6667, 0.1667, 0.4555], ["N", 0.8333, 0.5, 0.4555], ["N", 0.0, 0.8333, 0.4555], ["N", 1.0, 0.3333, 0.4555], ["Ga", 0.1667, 0.6667, 0.4154], ["Ga", 0.3333, 1.0, 0.4154], ["Ga", 0.1667, 0.1667, 0.4154], ["Ga", 0.3333, 0.5, 0.4154], ["Ga", 0.5, 0.8333, 0.4154], ["Ga", 0.5, 0.3333, 0.4154], ["Ga", 0.6667, 0.6667, 0.4154], ["Ga", 0.8333, 1.0, 0.4154], ["Ga", 0.6667, 0.1667, 0.4154], ["Ga", 0.8333, 0.5, 0.4154], ["Ga", 0.0, 0.8333, 0.4154], ["Ga", 1.0, 0.3333, 0.4154], ["N", 0.0, 0.5, 0.4022], ["N", 0.1667, 0.8333, 0.4022], ["N", 0.0, 0.0, 0.4022], ["N", 0.1667, 0.3333, 0.4022], ["N", 0.3333, 0.6667, 0.4022], ["N", 0.3333, 0.1667, 0.4022], ["N", 0.5, 0.5, 0.4022], ["N", 0.6667, 0.8333, 0.4022], ["N", 0.5, 0.0, 0.4022], ["N", 0.6667, 0.3333, 0.4022], ["N", 0.8333, 0.6667, 0.4022], ["N", 0.8333, 0.1667, 0.4022], ["Ga", 0.0, 0.5, 0.3621], ["Ga", 0.1667, 0.8333, 0.3621], ["Ga", 0.0, 0.0, 0.3621], ["Ga", 0.1667, 0.3333, 0.3621], ["Ga", 0.3333, 0.6667, 0.3621], ["Ga", 0.3333, 0.1667, 0.3621], ["Ga", 0.5, 0.5, 0.3621], ["Ga", 0.6667, 0.8333, 0.3621], ["Ga", 0.5, 0.0, 0.3621], ["Ga", 0.6667, 0.3333, 0.3621], ["Ga", 0.8333, 0.6667, 0.3621], ["Ga", 0.8333, 0.1667, 0.3621], ["N", 0.1667, 0.6667, 0.349], ["N", 0.3333, 1.0, 0.349], ["N", 0.1667, 0.1667, 0.349], ["N", 0.3333, 0.5, 0.349], ["N", 0.5, 0.8333, 0.349], ["N", 0.5, 0.3333, 0.349], ["N", 0.6667, 0.6667, 0.349], ["N", 0.8333, 1.0, 0.349], ["N", 0.6667, 0.1667, 0.349], ["N", 0.8333, 0.5, 0.349], ["N", 0.0, 0.8333, 0.349], ["N", 1.0, 0.3333, 0.349], ["H", 0.3333, 1.0, 0.3281], ["H", 0.1667, 0.1667, 0.3281], ["H", 0.3333, 0.5, 0.3281], ["H", 0.5, 0.8333, 0.3281], ["H", 0.6667, 0.6667, 0.3281], ["H", 0.6667, 0.1667, 0.3281], ["H", 0.8333, 0.5, 0.3281], ["H", 0.0, 0.8333, 0.3281], ["H", 1.0, 0.3333, 0.3281], ["Ga", 0.9999, 0.5055, 0.0021], ["Ga", 0.1625, 0.8322, 0.998], ["Ga", 0.0009, 0.0022, 0.9998], ["Ga", 0.1699, 0.3413, 0.9974], ["Ga", 0.328, 0.6662, 0.9978], ["Ga", 0.3354, 0.1736, 0.9992], ["Ga", 0.5059, 0.5034, 0.9998], ["Ga", 0.6689, 0.8337, 0.0023], ["Ga", 0.4961, 0.9977, 0.0007], ["Ga", 0.6705, 0.338, 0.0028], ["Ga", 0.8345, 0.6683, 0.0036], ["Ga", 0.8345, 0.1678, 0.0023], ["N", 0.1687, 0.6715, 0.0142], ["N", 0.3304, 0.0022, 0.0116], ["N", 0.1671, 0.1721, 0.0113], ["N", 0.3382, 0.5047, 0.0118], ["N", 0.499, 0.8322, 0.0121], ["N", 0.5009, 0.3361, 0.0138], ["N", 0.6677, 0.6684, 0.0145], ["N", 0.8345, 0.0006, 0.0142], ["N", 0.664, 0.1647, 0.0129], ["N", 0.8325, 0.5024, 0.0158], ["N", 0.0026, 0.8379, 0.0133], ["N", 0.0015, 0.3364, 0.0126], ["Ga", 0.1677, 0.668, 0.0533], ["Ga", 0.332, 0.0001, 0.0526], ["Ga", 0.1669, 0.1681, 0.0524], ["Ga", 0.334, 0.5009, 0.0523], ["Ga", 0.499, 0.8322, 0.053], ["Ga", 0.4996, 0.3339, 0.0535], ["Ga", 0.6663, 0.6662, 0.0542], ["Ga", 0.834, 0.9997, 0.0539], ["Ga", 0.666, 0.166, 0.0536], ["Ga", 0.8335, 0.5002, 0.0547], ["Ga", 0.0017, 0.8346, 0.0534], ["Ga", 0.0014, 0.3343, 0.0531], ["N", 0.0, 0.5, 0.0663], ["N", 0.1667, 0.8333, 0.0663], ["N", 0.0, 0.0, 0.0663], ["N", 0.1667, 0.3333, 0.0663], ["N", 0.3333, 0.6667, 0.0663], ["N", 0.3333, 0.1667, 0.0663], ["N", 0.5, 0.5, 0.0663], ["N", 0.6667, 0.8333, 0.0663], ["N", 0.5, 0.0, 0.0663], ["N", 0.6667, 0.3333, 0.0663], ["N", 0.8333, 0.6667, 0.0663], ["N", 0.8333, 0.1667, 0.0663], ["Ga", 0.0, 0.5, 0.1065], ["Ga", 0.1667, 0.8333, 0.1065], ["Ga", 0.0, 0.0, 0.1065], ["Ga", 0.1667, 0.3333, 0.1065], ["Ga", 0.3333, 0.6667, 0.1065], ["Ga", 0.3333, 0.1667, 0.1065], ["Ga", 0.5, 0.5, 0.1065], ["Ga", 0.6667, 0.8333, 0.1065], ["Ga", 0.5, 0.0, 0.1065], ["Ga", 0.6667, 0.3333, 0.1065], ["Ga", 0.8333, 0.6667, 0.1065], ["Ga", 0.8333, 0.1667, 0.1065], ["N", 0.1667, 0.6667, 0.1196], ["N", 0.3333, 1.0, 0.1196], ["N", 0.1667, 0.1667, 0.1196], ["N", 0.3333, 0.5, 0.1196], ["N", 0.5, 0.8333, 0.1196], ["N", 0.5, 0.3333, 0.1196], ["N", 0.6667, 0.6667, 0.1196], ["N", 0.8333, 1.0, 0.1196], ["N", 0.6667, 0.1667, 0.1196], ["N", 0.8333, 0.5, 0.1196], ["N", 0.0, 0.8333, 0.1196], ["N", 1.0, 0.3333, 0.1196], ["Ga", 0.1667, 0.6667, 0.1597], ["Ga", 0.3333, 1.0, 0.1597], ["Ga", 0.1667, 0.1667, 0.1597], ["Ga", 0.3333, 0.5, 0.1597], ["Ga", 0.5, 0.8333, 0.1597], ["Ga", 0.5, 0.3333, 0.1597], ["Ga", 0.6667, 0.6667, 0.1597], ["Ga", 0.8333, 1.0, 0.1597], ["Ga", 0.6667, 0.1667, 0.1597], ["Ga", 0.8333, 0.5, 0.1597], ["Ga", 0.0, 0.8333, 0.1597], ["Ga", 1.0, 0.3333, 0.1597], ["N", 0.0, 0.5, 0.1728], ["N", 0.1667, 0.8333, 0.1728], ["N", 0.0, 0.0, 0.1728], ["N", 0.1667, 0.3333, 0.1728], ["N", 0.3333, 0.6667, 0.1728], ["N", 0.3333, 0.1667, 0.1728], ["N", 0.5, 0.5, 0.1728], ["N", 0.6667, 0.8333, 0.1728], ["N", 0.5, 0.0, 0.1728], ["N", 0.6667, 0.3333, 0.1728], ["N", 0.8333, 0.6667, 0.1728], ["N", 0.8333, 0.1667, 0.1728], ["Ga", 0.0, 0.5, 0.2129], ["Ga", 0.1667, 0.8333, 0.2129], ["Ga", 0.0, 0.0, 0.2129], ["Ga", 0.1667, 0.3333, 0.2129], ["Ga", 0.3333, 0.6667, 0.2129], ["Ga", 0.3333, 0.1667, 0.2129], ["Ga", 0.5, 0.5, 0.2129], ["Ga", 0.6667, 0.8333, 0.2129], ["Ga", 0.5, 0.0, 0.2129], ["Ga", 0.6667, 0.3333, 0.2129], ["Ga", 0.8333, 0.6667, 0.2129], ["Ga", 0.8333, 0.1667, 0.2129], ["N", 0.1667, 0.6667, 0.226], ["N", 0.3333, 1.0, 0.226], ["N", 0.1667, 0.1667, 0.226], ["N", 0.3333, 0.5, 0.226], ["N", 0.5, 0.8333, 0.226], ["N", 0.5, 0.3333, 0.226], ["N", 0.6667, 0.6667, 0.226], ["N", 0.8333, 1.0, 0.226], ["N", 0.6667, 0.1667, 0.226], ["N", 0.8333, 0.5, 0.226], ["N", 0.0, 0.8333, 0.226], ["N", 1.0, 0.3333, 0.226], ["H", 0.3333, 1.0, 0.2469], ["H", 0.1667, 0.1667, 0.2469], ["H", 0.3333, 0.5, 0.2469], ["H", 0.5, 0.8333, 0.2469], ["H", 0.6667, 0.6667, 0.2469], ["H", 0.6667, 0.1667, 0.2469], ["H", 0.8333, 0.5, 0.2469], ["H", 0.0, 0.8333, 0.2469], ["H", 1.0, 0.3333, 0.2469], ["N", 0.7736, 0.7653, 0.8317], ["O", 0.3196, 0.0158, 0.8711], ["O", 0.9443, 0.1193, 0.9118], ["Si", 0.2429, 0.6654, 0.7929], ["Ta", 0.5345, 0.3116, 0.9423], ["Si", 0.3816, 0.917, 0.8804], ["Si", 0.2266, 0.5155, 0.9412], ["O", 0.6652, 0.9136, 0.8065], ["N", 0.5059, 0.3861, 0.8211], ["O", 0.1535, 0.288, 0.6133], ["Ta", 0.4422, 0.8887, 0.7321], ["Si", 0.084, 0.1829, 0.8911], ["N", 0.0198, 0.11, 0.6729], ["Si", 0.3928, 0.987, 0.7837], ["N", 0.4361, 0.4697, 0.612], ["O", 0.356, 0.738, 0.61], ["O", 0.5563, 0.0284, 0.773], ["Si", 0.3681, 0.8772, 0.6238], ["Si", 0.1801, 0.0133, 0.8614], ["N", 0.215, 0.1028, 0.7158], ["N", 0.8347, 0.5688, 0.8148], ["O", 0.6688, 0.1497, 0.6582], ["N", 0.5501, 0.8076, 0.7535], ["N", 0.9262, 0.6069, 0.9188], ["N", 0.2178, 0.1474, 0.8369], ["Si", 0.7789, 0.9164, 0.8285], ["O", 0.6799, 0.3512, 0.9652], ["N", 0.9443, 0.0703, 0.8135], ["O", 0.5729, 0.4217, 0.9111], ["N", 0.3285, 0.7264, 0.7067], ["O", 0.994, 0.3194, 0.6514], ["O", 0.0914, 0.4735, 0.9201], ["Si", 0.8023, 0.7267, 0.7147], ["N", 0.6911, 0.3317, 0.6158], ["Si", 0.5526, 0.6481, 0.7535], ["Si", 0.6615, 0.1692, 0.6258], ["N", 0.1425, 0.8095, 0.9579], ["O", 0.6966, 0.8179, 0.9635], ["O", 0.08, 0.03, 0.7667], ["Ta", 0.2005, 0.1461, 0.6797], ["N", 0.0142, 0.2125, 0.8629], ["N", 0.1706, 0.6451, 0.7613], ["Si", 0.6468, 0.9446, 0.7752], ["Si", 0.9774, 0.6608, 0.9508], ["O", 0.111, 0.3245, 0.7655], ["Si", 0.3344, 0.7043, 0.6714], ["N", 0.6674, 0.0011, 0.9201], ["O", 0.8136, 0.163, 0.6123], ["O", 0.9774, 0.0014, 0.9618], ["Si", 0.6935, 0.6755, 0.9489], ["Ta", 0.9517, 0.4808, 0.8993], ["Si", 0.5219, 0.0061, 0.93], ["O", 0.3077, 0.5575, 0.7934], ["N", 0.6661, 0.5485, 0.6487], ["O", 0.8005, 0.9923, 0.649], ["O", 0.0483, 0.502, 0.6126], ["O", 0.8171, 0.1289, 0.965], ["N", 0.5461, 0.0289, 0.7088], ["N", 0.2199, 0.8864, 0.6124], ["O", 0.6552, 0.7686, 0.612], ["Ta", 0.9639, 0.1561, 0.6351], ["Ta", 0.8334, 0.0058, 0.943], ["O", 0.9732, 0.5312, 0.9668], ["O", 0.8438, 0.6852, 0.964], ["Si", 0.6345, 0.5718, 0.8935], ["N", 0.8899, 0.4943, 0.6573], ["O", 0.1769, 0.5821, 0.6619], ["O", 0.5658, 0.528, 0.9624], ["Ta", 0.9092, 0.6669, 0.8481], ["O", 0.8114, 0.0502, 0.7638], ["Si", 0.0689, 0.1578, 0.8377], ["O", 0.3094, 0.1729, 0.6126], ["Ta", 0.7391, 0.091, 0.8849], ["Ta", 0.1388, 0.9436, 0.7379], ["Si", 0.8449, 0.9957, 0.6813], ["O", 0.3966, 0.501, 0.7507], ["O", 0.3487, 0.5574, 0.9183], ["O", 0.2457, 0.5206, 0.8654], ["O", 0.5506, 0.0225, 0.8742], ["O", 0.3684, 0.2211, 0.9621], ["O", 0.9286, 0.8243, 0.7352], ["Si", 0.0317, 0.4853, 0.6451], ["Ta", 0.1414, 0.646, 0.7242], ["O", 0.4502, 0.9509, 0.9615], ["Ta", 0.5604, 0.6243, 0.6372], ["O", 0.1122, 0.0517, 0.8874], ["O", 0.2081, 0.0151, 0.6568], ["O", 0.311, 0.3112, 0.6578], ["O", 0.8176, 0.5969, 0.7023], ["Si", 0.3307, 0.4849, 0.8887], ["N", 0.7042, 0.7055, 0.9161], ["N", 0.7484, 0.5772, 0.8692], ["O", 0.6257, 0.6307, 0.7806], ["O", 0.3815, 0.108, 0.8004], ["O", 0.0672, 0.865, 0.8489], ["O", 0.8075, 0.8436, 0.692], ["O", 0.039, 0.0106, 0.6149], ["O", 0.2355, 0.3181, 0.8972], ["O", 0.3436, 0.8363, 0.7988], ["Si", 0.7727, 0.4989, 0.6332], ["O", 0.3154, 0.78, 0.8616], ["O", 0.1853, 0.3828, 0.9607], ["O", 0.2772, 0.2891, 0.7907], ["N", 0.5168, 0.0269, 0.6126], ["O", 0.9846, 0.4898, 0.709], ["O", 0.646, 0.6546, 0.7272], ["O", 0.8614, 0.6201, 0.6104], ["Si", 0.3612, 0.2396, 0.8135], ["O", 0.7988, 0.0938, 0.6976], ["Ta", 0.6642, 0.5696, 0.8154], ["Si", 0.2803, 0.4237, 0.775], ["Si", 0.686, 0.1499, 0.6915], ["O", 0.807, 0.2835, 0.8903], ["O", 0.5388, 0.1589, 0.9255], ["Si", 0.3111, 0.3197, 0.6244], ["Ta", 0.997, 0.1306, 0.7761], ["O", 0.4513, 0.6604, 0.6639], ["O", 0.116, 0.794, 0.7135], ["O", 0.368, 0.851, 0.6566], ["O", 0.7573, 0.9794, 0.8572], ["O", 0.4874, 0.5399, 0.8777], ["N", 0.3679, 0.8796, 0.915], ["O", 0.1565, 0.614, 0.8213], ["Si", 0.184, 0.0063, 0.6239], ["Si", 0.1896, 0.6229, 0.8539], ["N", 0.0312, 0.5867, 0.8663], ["Si", 0.8484, 0.474, 0.6919], ["Si", 0.2903, 0.8098, 0.9469], ["N", 0.294, 0.6679, 0.9594], ["N", 0.3124, 0.9505, 0.7521], ["O", 0.7337, 0.3114, 0.6997]]}, "structure_after_r2scan": {"lattice_angstrom": [[9.567, 5.524, 0.0], [-9.567, 5.524, 0.0], [0.0, 0.0, 48.791]], "sites_fractional": [["Ga", 0.0002, 0.4998, 0.5769], ["Ga", 0.1684, 0.831, 0.5754], ["Ga", 0.0016, 0.9951, 0.5749], ["Ga", 0.1628, 0.3305, 0.5738], ["Ga", 0.333, 0.6717, 0.575], ["Ga", 0.3354, 0.1638, 0.5724], ["Ga", 0.4917, 0.4944, 0.5749], ["Ga", 0.662, 0.821, 0.5764], ["Ga", 0.503, 0.0008, 0.5742], ["Ga", 0.6698, 0.3335, 0.5772], ["Ga", 0.8315, 0.6557, 0.576], ["Ga", 0.8278, 0.1634, 0.5735], ["N", 0.1636, 0.6648, 0.5617], ["N", 0.3345, 0.9989, 0.5605], ["N", 0.1661, 0.1641, 0.5614], ["N", 0.3268, 0.5003, 0.5618], ["N", 0.5051, 0.8337, 0.5613], ["N", 0.5011, 0.3317, 0.5624], ["N", 0.6645, 0.6568, 0.562], ["N", 0.8324, 0.9943, 0.5641], ["N", 0.6666, 0.1675, 0.5611], ["N", 0.8346, 0.4931, 0.5614], ["N", 0.998, 0.8282, 0.5629], ["N", 0.9971, 0.3294, 0.5625], ["Ga", 0.1659, 0.6662, 0.5221], ["Ga", 0.3336, 0.9994, 0.5212], ["Ga", 0.1665, 0.1663, 0.5214], ["Ga", 0.3327, 0.5009, 0.5218], ["Ga", 0.501, 0.8335, 0.5219], ["Ga", 0.5015, 0.3338, 0.522], ["Ga", 0.6668, 0.6652, 0.5222], ["Ga", 0.8327, 0.9985, 0.5224], ["Ga", 0.6661, 0.1674, 0.5216], ["Ga", 0.8336, 0.4987, 0.5221], ["Ga", 0.9996, 0.8318, 0.5224], ["Ga", 0.9997, 0.334, 0.5221], ["N", 0.0, 0.5, 0.5087], ["N", 0.1667, 0.8333, 0.5087], ["N", 0.0, 0.0, 0.5087], ["N", 0.1667, 0.3333, 0.5087], ["N", 0.3333, 0.6667, 0.5087], ["N", 0.3333, 0.1667, 0.5087], ["N", 0.5, 0.5, 0.5087], ["N", 0.6667, 0.8333, 0.5087], ["N", 0.5, 0.0, 0.5087], ["N", 0.6667, 0.3333, 0.5087], ["N", 0.8333, 0.6667, 0.5087], ["N", 0.8333, 0.1667, 0.5087], ["Ga", 0.0, 0.5, 0.4686], ["Ga", 0.1667, 0.8333, 0.4686], ["Ga", 0.0, 0.0, 0.4686], ["Ga", 0.1667, 0.3333, 0.4686], ["Ga", 0.3333, 0.6667, 0.4686], ["Ga", 0.3333, 0.1667, 0.4686], ["Ga", 0.5, 0.5, 0.4686], ["Ga", 0.6667, 0.8333, 0.4686], ["Ga", 0.5, 0.0, 0.4686], ["Ga", 0.6667, 0.3333, 0.4686], ["Ga", 0.8333, 0.6667, 0.4686], ["Ga", 0.8333, 0.1667, 0.4686], ["N", 0.1667, 0.6667, 0.4555], ["N", 0.3333, 1.0, 0.4555], ["N", 0.1667, 0.1667, 0.4555], ["N", 0.3333, 0.5, 0.4555], ["N", 0.5, 0.8333, 0.4555], ["N", 0.5, 0.3333, 0.4555], ["N", 0.6667, 0.6667, 0.4555], ["N", 0.8333, 1.0, 0.4555], ["N", 0.6667, 0.1667, 0.4555], ["N", 0.8333, 0.5, 0.4555], ["N", 0.0, 0.8333, 0.4555], ["N", 1.0, 0.3333, 0.4555], ["Ga", 0.1667, 0.6667, 0.4154], ["Ga", 0.3333, 1.0, 0.4154], ["Ga", 0.1667, 0.1667, 0.4154], ["Ga", 0.3333, 0.5, 0.4154], ["Ga", 0.5, 0.8333, 0.4154], ["Ga", 0.5, 0.3333, 0.4154], ["Ga", 0.6667, 0.6667, 0.4154], ["Ga", 0.8333, 1.0, 0.4154], ["Ga", 0.6667, 0.1667, 0.4154], ["Ga", 0.8333, 0.5, 0.4154], ["Ga", 0.0, 0.8333, 0.4154], ["Ga", 1.0, 0.3333, 0.4154], ["N", 0.0, 0.5, 0.4022], ["N", 0.1667, 0.8333, 0.4022], ["N", 0.0, 0.0, 0.4022], ["N", 0.1667, 0.3333, 0.4022], ["N", 0.3333, 0.6667, 0.4022], ["N", 0.3333, 0.1667, 0.4022], ["N", 0.5, 0.5, 0.4022], ["N", 0.6667, 0.8333, 0.4022], ["N", 0.5, 0.0, 0.4022], ["N", 0.6667, 0.3333, 0.4022], ["N", 0.8333, 0.6667, 0.4022], ["N", 0.8333, 0.1667, 0.4022], ["Ga", 0.0, 0.5, 0.3621], ["Ga", 0.1667, 0.8333, 0.3621], ["Ga", 0.0, 0.0, 0.3621], ["Ga", 0.1667, 0.3333, 0.3621], ["Ga", 0.3333, 0.6667, 0.3621], ["Ga", 0.3333, 0.1667, 0.3621], ["Ga", 0.5, 0.5, 0.3621], ["Ga", 0.6667, 0.8333, 0.3621], ["Ga", 0.5, 0.0, 0.3621], ["Ga", 0.6667, 0.3333, 0.3621], ["Ga", 0.8333, 0.6667, 0.3621], ["Ga", 0.8333, 0.1667, 0.3621], ["N", 0.1667, 0.6667, 0.349], ["N", 0.3333, 1.0, 0.349], ["N", 0.1667, 0.1667, 0.349], ["N", 0.3333, 0.5, 0.349], ["N", 0.5, 0.8333, 0.349], ["N", 0.5, 0.3333, 0.349], ["N", 0.6667, 0.6667, 0.349], ["N", 0.8333, 1.0, 0.349], ["N", 0.6667, 0.1667, 0.349], ["N", 0.8333, 0.5, 0.349], ["N", 0.0, 0.8333, 0.349], ["N", 1.0, 0.3333, 0.349], ["H", 0.3333, 1.0, 0.3281], ["H", 0.1667, 0.1667, 0.3281], ["H", 0.3333, 0.5, 0.3281], ["H", 0.5, 0.8333, 0.3281], ["H", 0.6667, 0.6667, 0.3281], ["H", 0.6667, 0.1667, 0.3281], ["H", 0.8333, 0.5, 0.3281], ["H", 0.0, 0.8333, 0.3281], ["H", 1.0, 0.3333, 0.3281], ["Ga", 1.0, 0.5069, 0.0017], ["Ga", 0.1623, 0.8323, 0.9975], ["Ga", 0.0007, 0.003, 0.9994], ["Ga", 0.17, 0.3426, 0.9973], ["Ga", 0.3284, 0.6676, 0.9977], ["Ga", 0.3358, 0.175, 0.9988], ["Ga", 0.5064, 0.5048, 0.9996], ["Ga", 0.6695, 0.8347, 0.0017], ["Ga", 0.4964, 0.9987, 0.0001], ["Ga", 0.67, 0.3389, 0.0023], ["Ga", 0.8344, 0.6688, 0.0029], ["Ga", 0.8348, 0.1683, 0.0018], ["N", 0.1689, 0.6724, 0.0141], ["N", 0.3307, 0.003, 0.0114], ["N", 0.1674, 0.1732, 0.0113], ["N", 0.3387, 0.506, 0.0118], ["N", 0.4999, 0.8336, 0.0121], ["N", 0.5011, 0.3375, 0.0139], ["N", 0.6685, 0.6696, 0.0144], ["N", 0.8345, 0.0013, 0.0143], ["N", 0.6641, 0.1657, 0.0127], ["N", 0.832, 0.5032, 0.0156], ["N", 0.0025, 0.8382, 0.0131], ["N", 0.0014, 0.3376, 0.0125], ["Ga", 0.1676, 0.6681, 0.0532], ["Ga", 0.3319, 0.0001, 0.0523], ["Ga", 0.1669, 0.1682, 0.0521], ["Ga", 0.3341, 0.5012, 0.0522], ["Ga", 0.4991, 0.8325, 0.0527], ["Ga", 0.4996, 0.334, 0.0533], ["Ga", 0.6664, 0.6664, 0.0539], ["Ga", 0.8339, 0.9997, 0.0537], ["Ga", 0.6659, 0.1661, 0.0532], ["Ga", 0.8334, 0.5005, 0.0545], ["Ga", 0.0015, 0.8346, 0.0531], ["Ga", 0.0012, 0.3344, 0.0529], ["N", 0.0, 0.5, 0.0663], ["N", 0.1667, 0.8333, 0.0663], ["N", 0.0, 0.0, 0.0663], ["N", 0.1667, 0.3333, 0.0663], ["N", 0.3333, 0.6667, 0.0663], ["N", 0.3333, 0.1667, 0.0663], ["N", 0.5, 0.5, 0.0663], ["N", 0.6667, 0.8333, 0.0663], ["N", 0.5, 0.0, 0.0663], ["N", 0.6667, 0.3333, 0.0663], ["N", 0.8333, 0.6667, 0.0663], ["N", 0.8333, 0.1667, 0.0663], ["Ga", 0.0, 0.5, 0.1065], ["Ga", 0.1667, 0.8333, 0.1065], ["Ga", 0.0, 0.0, 0.1065], ["Ga", 0.1667, 0.3333, 0.1065], ["Ga", 0.3333, 0.6667, 0.1065], ["Ga", 0.3333, 0.1667, 0.1065], ["Ga", 0.5, 0.5, 0.1065], ["Ga", 0.6667, 0.8333, 0.1065], ["Ga", 0.5, 0.0, 0.1065], ["Ga", 0.6667, 0.3333, 0.1065], ["Ga", 0.8333, 0.6667, 0.1065], ["Ga", 0.8333, 0.1667, 0.1065], ["N", 0.1667, 0.6667, 0.1196], ["N", 0.3333, 1.0, 0.1196], ["N", 0.1667, 0.1667, 0.1196], ["N", 0.3333, 0.5, 0.1196], ["N", 0.5, 0.8333, 0.1196], ["N", 0.5, 0.3333, 0.1196], ["N", 0.6667, 0.6667, 0.1196], ["N", 0.8333, 1.0, 0.1196], ["N", 0.6667, 0.1667, 0.1196], ["N", 0.8333, 0.5, 0.1196], ["N", 0.0, 0.8333, 0.1196], ["N", 1.0, 0.3333, 0.1196], ["Ga", 0.1667, 0.6667, 0.1597], ["Ga", 0.3333, 1.0, 0.1597], ["Ga", 0.1667, 0.1667, 0.1597], ["Ga", 0.3333, 0.5, 0.1597], ["Ga", 0.5, 0.8333, 0.1597], ["Ga", 0.5, 0.3333, 0.1597], ["Ga", 0.6667, 0.6667, 0.1597], ["Ga", 0.8333, 1.0, 0.1597], ["Ga", 0.6667, 0.1667, 0.1597], ["Ga", 0.8333, 0.5, 0.1597], ["Ga", 0.0, 0.8333, 0.1597], ["Ga", 1.0, 0.3333, 0.1597], ["N", 0.0, 0.5, 0.1728], ["N", 0.1667, 0.8333, 0.1728], ["N", 0.0, 0.0, 0.1728], ["N", 0.1667, 0.3333, 0.1728], ["N", 0.3333, 0.6667, 0.1728], ["N", 0.3333, 0.1667, 0.1728], ["N", 0.5, 0.5, 0.1728], ["N", 0.6667, 0.8333, 0.1728], ["N", 0.5, 0.0, 0.1728], ["N", 0.6667, 0.3333, 0.1728], ["N", 0.8333, 0.6667, 0.1728], ["N", 0.8333, 0.1667, 0.1728], ["Ga", 0.0, 0.5, 0.2129], ["Ga", 0.1667, 0.8333, 0.2129], ["Ga", 0.0, 0.0, 0.2129], ["Ga", 0.1667, 0.3333, 0.2129], ["Ga", 0.3333, 0.6667, 0.2129], ["Ga", 0.3333, 0.1667, 0.2129], ["Ga", 0.5, 0.5, 0.2129], ["Ga", 0.6667, 0.8333, 0.2129], ["Ga", 0.5, 0.0, 0.2129], ["Ga", 0.6667, 0.3333, 0.2129], ["Ga", 0.8333, 0.6667, 0.2129], ["Ga", 0.8333, 0.1667, 0.2129], ["N", 0.1667, 0.6667, 0.226], ["N", 0.3333, 1.0, 0.226], ["N", 0.1667, 0.1667, 0.226], ["N", 0.3333, 0.5, 0.226], ["N", 0.5, 0.8333, 0.226], ["N", 0.5, 0.3333, 0.226], ["N", 0.6667, 0.6667, 0.226], ["N", 0.8333, 1.0, 0.226], ["N", 0.6667, 0.1667, 0.226], ["N", 0.8333, 0.5, 0.226], ["N", 0.0, 0.8333, 0.226], ["N", 1.0, 0.3333, 0.226], ["H", 0.3333, 1.0, 0.2469], ["H", 0.1667, 0.1667, 0.2469], ["H", 0.3333, 0.5, 0.2469], ["H", 0.5, 0.8333, 0.2469], ["H", 0.6667, 0.6667, 0.2469], ["H", 0.6667, 0.1667, 0.2469], ["H", 0.8333, 0.5, 0.2469], ["H", 0.0, 0.8333, 0.2469], ["H", 1.0, 0.3333, 0.2469], ["N", 0.7903, 0.7753, 0.8316], ["O", 0.3248, 0.0237, 0.872], ["O", 0.9428, 0.1186, 0.911], ["Si", 0.2377, 0.6589, 0.7931], ["Ta", 0.5337, 0.3143, 0.9414], ["Si", 0.3838, 0.9212, 0.88], ["Si", 0.2274, 0.5183, 0.9412], ["O", 0.665, 0.9124, 0.8067], ["N", 0.5073, 0.3747, 0.8209], ["O", 0.1456, 0.2816, 0.6134], ["Ta", 0.4337, 0.8775, 0.7325], ["Si", 0.0838, 0.1823, 0.8902], ["N", 0.0081, 0.0985, 0.6733], ["Si", 0.3904, 0.9812, 0.7835], ["N", 0.4282, 0.4618, 0.6121], ["O", 0.3492, 0.7301, 0.6103], ["O", 0.5538, 0.0237, 0.7731], ["Si", 0.3612, 0.8692, 0.6242], ["Si", 0.1831, 0.0155, 0.8615], ["N", 0.2075, 0.0947, 0.716], ["N", 0.8311, 0.5666, 0.8157], ["O", 0.6565, 0.1409, 0.6586], ["N", 0.5441, 0.8006, 0.7545], ["N", 0.9195, 0.6059, 0.9185], ["N", 0.2181, 0.1474, 0.8372], ["Si", 0.7835, 0.9189, 0.8279], ["O", 0.6769, 0.3532, 0.965], ["N", 0.9469, 0.0754, 0.8126], ["O", 0.5736, 0.4265, 0.9106], ["N", 0.3225, 0.7139, 0.7073], ["O", 0.9861, 0.313, 0.652], ["O", 0.0935, 0.481, 0.9204], ["Si", 0.7938, 0.7186, 0.715], ["N", 0.6839, 0.3248, 0.6162], ["Si", 0.549, 0.6431, 0.7558], ["Si", 0.654, 0.1618, 0.6263], ["N", 0.1426, 0.8104, 0.9577], ["O", 0.696, 0.8188, 0.9633], ["O", 0.077, 0.0181, 0.7676], ["Ta", 0.1924, 0.1399, 0.6804], ["N", 0.0138, 0.2119, 0.8622], ["N", 0.1641, 0.6371, 0.7614], ["Si", 0.6441, 0.9401, 0.7753], ["Si", 0.9762, 0.6621, 0.9499], ["O", 0.1104, 0.3172, 0.764], ["Si", 0.3248, 0.6944, 0.672], ["N", 0.6699, 0.004, 0.9201], ["O", 0.8046, 0.1562, 0.6129], ["O", 0.9755, 0.0028, 0.9621], ["Si", 0.6923, 0.6769, 0.9481], ["Ta", 0.9527, 0.4833, 0.8992], ["Si", 0.5241, 0.0085, 0.9294], ["O", 0.2969, 0.5472, 0.794], ["N", 0.653, 0.5369, 0.6495], ["O", 0.7896, 0.9835, 0.649], ["O", 0.0391, 0.4967, 0.6132], ["O", 0.8177, 0.1296, 0.9649], ["N", 0.5334, 0.0186, 0.7091], ["N", 0.2131, 0.8793, 0.6129], ["O", 0.6461, 0.7588, 0.6121], ["Ta", 0.9555, 0.1488, 0.6361], ["Ta", 0.8329, 0.007, 0.9422], ["O", 0.9715, 0.5345, 0.9669], ["O", 0.8423, 0.6865, 0.9637], ["Si", 0.6325, 0.5753, 0.8923], ["N", 0.8796, 0.4869, 0.658], ["O", 0.1653, 0.5748, 0.6628], ["O", 0.5655, 0.5306, 0.9624], ["Ta", 0.9062, 0.6758, 0.8475], ["O", 0.8082, 0.0424, 0.7633], ["Si", 0.0722, 0.1629, 0.8365], ["O", 0.3026, 0.1663, 0.6132], ["Ta", 0.7443, 0.094, 0.8842], ["Ta", 0.1336, 0.9348, 0.7384], ["Si", 0.8325, 0.985, 0.6814], ["O", 0.3942, 0.4966, 0.7515], ["O", 0.3495, 0.5566, 0.9186], ["O", 0.2408, 0.5246, 0.8663], ["O", 0.5538, 0.0245, 0.8747], ["O", 0.3697, 0.2243, 0.9621], ["O", 0.9247, 0.8203, 0.734], ["Si", 0.021, 0.4779, 0.6457], ["Ta", 0.1336, 0.6319, 0.7245], ["O", 0.4518, 0.9531, 0.9614], ["Ta", 0.5508, 0.6155, 0.6375], ["O", 0.1127, 0.0517, 0.8875], ["O", 0.1976, 0.0074, 0.6574], ["O", 0.3009, 0.3059, 0.6581], ["O", 0.8058, 0.5869, 0.7026], ["Si", 0.3273, 0.4865, 0.8885], ["N", 0.7011, 0.7069, 0.9155], ["N", 0.7343, 0.5747, 0.8661], ["O", 0.613, 0.628, 0.7843], ["O", 0.3768, 0.0992, 0.8006], ["O", 0.0767, 0.8654, 0.8492], ["O", 0.7902, 0.8312, 0.6921], ["O", 0.0327, 0.0031, 0.615], ["O", 0.2329, 0.3196, 0.897], ["O", 0.3415, 0.8293, 0.7981], ["Si", 0.7624, 0.4911, 0.6338], ["O", 0.3155, 0.7844, 0.8612], ["O", 0.1839, 0.3856, 0.9609], ["O", 0.2731, 0.2839, 0.7914], ["N", 0.5098, 0.0191, 0.613], ["O", 0.9705, 0.4773, 0.7098], ["O", 0.6443, 0.6467, 0.7301], ["O", 0.8496, 0.6139, 0.6111], ["Si", 0.3594, 0.2326, 0.8134], ["O", 0.7874, 0.0849, 0.6975], ["Ta", 0.6586, 0.5614, 0.8186], ["Si", 0.2759, 0.4168, 0.7751], ["Si", 0.6736, 0.1398, 0.6919], ["O", 0.8092, 0.2851, 0.8901], ["O", 0.5388, 0.1606, 0.9257], ["Si", 0.3025, 0.3128, 0.6248], ["Ta", 0.995, 0.1242, 0.775], ["O", 0.4375, 0.6455, 0.6641], ["O", 0.1118, 0.7823, 0.7146], ["O", 0.3606, 0.841, 0.657], ["O", 0.7578, 0.98, 0.8567], ["O", 0.4832, 0.5422, 0.8771], ["N", 0.3694, 0.8824, 0.9148], ["O", 0.1525, 0.6138, 0.8216], ["Si", 0.177, 0.9993, 0.6245], ["Si", 0.1863, 0.6275, 0.8542], ["N", 0.0302, 0.5932, 0.8671], ["Si", 0.8369, 0.4639, 0.6926], ["Si", 0.2919, 0.8126, 0.9464], ["N", 0.2949, 0.6707, 0.9595], ["N", 0.3088, 0.9449, 0.7523], ["O", 0.7192, 0.3013, 0.6999]]}, "definitions": "The barrier for holes is the channel's valence edge less the insulator's, and that for electrons is the insulator's conduction edge less the channel's. By our own rule, the glass's valence edge passes over one filled level for every 20 anions, which in oxides usually puts it 0.2 to 0.7 eV under the highest, and with nitrogen can put it further. Its conduction edge passes over up to as many empty levels that are spread over fewer than ten atoms.", "run_times": ["r²SCAN and HSE06 on the channel's crystal (4 atoms): 11 s on 16 vCPUs (Intel Xeon).", "melt, quench and vibrations of the glass with PET-MAD, 6 runs (115 atoms): 1,551 to 2,114 s each on 4 vCPUs (AMD EPYC).", "r²SCAN relaxation of the glass in the DFT code, 6 runs (115 atoms): 243 to 648 s each on 16 vCPUs (AMD EPYC, Intel Xeon).", "levels of the glass in the DFT code, once with HSE06 and twice with dielectric-dependent PBE0, 6 runs (115 atoms): 191 to 747 s each on 16 vCPUs (AMD EPYC, Intel Xeon).", "melt and quench of the insulator on the channel with PET-MAD, 10 runs (299 atoms): 1,146 to 1,755 s each on 16 vCPUs (AMD EPYC, Intel Xeon).", "r²SCAN relaxation of the stack in the DFT code, 10 runs (389 atoms): 468 to 1,079 s each on 16 vCPUs (AMD EPYC, Intel Xeon)."]}